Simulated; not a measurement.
{"series": "CH3NH* → CH3N* + H*, on the clean faces of conductors", "what_changes": "the face", "about": "These values are gathered from the members' own records, and the series may have further members that aren't given here. A pair of members is compared in the methods that have both. The methods disagree on it if two put it in opposite orders, each by more than any stated margin, and it's otherwise too close to tell if one is within that margin. Signs are counted likewise. A percentage is null where the mean size is within the margin. Agreement between methods doesn't show that they're right.", "quantities": [{"quantity": "the reaction's energy, in eV", "methods_and_checks": ["Plane-wave PAW DFT. rev-vdW-DF2 made the structures and vibrations, from starts that learned potentials proposed, and r²SCAN+rVV10, optB88-vdW and RPBE are single points on those structures. optB88-vdW is close kin to rev-vdW-DF2, so their agreement shows little, and RPBE has no dispersion, so it binds large fragments too weakly. A star marks what is adsorbed. Each fragment is alone in its cell on a clean face, where a film that grows is crowded and rough. Energies are electronic, with no zero-point energy unless they say so. Against 9 binding energies of H, O and small molecules on Ru, Rh and Ir, derived from measurements, the mean absolute error was 0.33 eV (29% of the mean size) in rev-vdW-DF2, 0.49 (43%) in r²SCAN+rVV10, 0.33 (29%) in optB88-vdW and 0.29 (25%) in RPBE. In rev-vdW-DF2, all of them were too strong. RPBE's error is mostly that of NH₃ and two alkanes, which it binds too weakly or not at all. In rev-vdW-DF2, 7 differences between them of over 0.2 eV (0.61 on average) were 25% off, and 100% had the right sign. So rev-vdW-DF2 missed our pass mark (0.2 eV and 25%, with differences under 50% off and 85% right in sign). Trends between faces are barely tested. No measured case had a halogen, a precursor or a large ligand, or was on Mo or a compound."], "members": [{"member": "Al₃Sc(111)", "rev-vdW-DF2": -0.73, "r²SCAN+rVV10": -0.78, "optB88-vdW": -0.77, "RPBE": -0.5}, {"member": "Al₃Ta(110)", "rev-vdW-DF2": 0.35, "r²SCAN+rVV10": 0.41, "optB88-vdW": 0.29, "RPBE": 0.59}, {"member": "Al₃Ti(110)", "rev-vdW-DF2": -0.14, "r²SCAN+rVV10": -0.07, "optB88-vdW": -0.18, "RPBE": 0.19}, {"member": "C49-TiSi₂(021)", "rev-vdW-DF2": 0.05, "r²SCAN+rVV10": 0.12, "optB88-vdW": 0.02, "RPBE": 0.22}, {"member": "C54-TiSi₂(111)", "rev-vdW-DF2": -0.06, "r²SCAN+rVV10": 0.01, "optB88-vdW": -0.09, "RPBE": 0.13}, {"member": "C54-TiSi₂(131)", "rev-vdW-DF2": -0.41, "r²SCAN+rVV10": -0.41, "optB88-vdW": -0.42, "RPBE": -0.27}, {"member": "Co(0001)", "rev-vdW-DF2": -0.68, "r²SCAN+rVV10": -0.46, "optB88-vdW": -0.63, "RPBE": -0.52}, {"member": "CoAl(110)", "rev-vdW-DF2": -0.8, "r²SCAN+rVV10": -0.81, "optB88-vdW": -0.74, "RPBE": -0.67}, {"member": "CoSi(100)", "rev-vdW-DF2": 0.49, "r²SCAN+rVV10": 0.56, "optB88-vdW": 0.46, "RPBE": 0.62}, {"member": "CoSi₂(110)", "rev-vdW-DF2": 0.1, "r²SCAN+rVV10": 0.04, "optB88-vdW": 0.07, "RPBE": 0.11}, {"member": "CoSi₂(111)", "rev-vdW-DF2": 0.75, "r²SCAN+rVV10": 0.81, "optB88-vdW": 0.75, "RPBE": 0.74}, {"member": "CsCl-type RuSi(110)", "rev-vdW-DF2": -0.19, "r²SCAN+rVV10": -0.22, "optB88-vdW": -0.13, "RPBE": 0.06}, {"member": "Cu(111)", "rev-vdW-DF2": 0.31, "r²SCAN+rVV10": 0.22, "optB88-vdW": 0.35, "RPBE": 0.38}, {"member": "D0₂₃-ZrAl₃(110)", "rev-vdW-DF2": 0.22, "r²SCAN+rVV10": 0.3, "optB88-vdW": 0.15, "RPBE": 0.45}, {"member": "HfN(100)", "rev-vdW-DF2": 0.47, "r²SCAN+rVV10": 0.25, "optB88-vdW": 0.3, "RPBE": 0.06}, {"member": "HfSi(210)", "rev-vdW-DF2": -0.64, "r²SCAN+rVV10": -0.66, "optB88-vdW": -0.65, "RPBE": -0.42}, {"member": "Ir(111)", "rev-vdW-DF2": -0.46, "r²SCAN+rVV10": -0.5, "optB88-vdW": -0.43, "RPBE": -0.42}, {"member": "IrAl(110)", "rev-vdW-DF2": -0.32, "r²SCAN+rVV10": -0.37, "optB88-vdW": -0.28, "RPBE": -0.17}, {"member": "IrSi(011)", "rev-vdW-DF2": 0.9, "r²SCAN+rVV10": 0.84, "optB88-vdW": 1.04, "RPBE": 1.29}, {"member": "MnP-type RhSi(011)", "rev-vdW-DF2": 1.12, "r²SCAN+rVV10": 1.19, "optB88-vdW": 1.1, "RPBE": 1.28}, {"member": "Mo(110)", "rev-vdW-DF2": -1.03, "r²SCAN+rVV10": -1.12, "optB88-vdW": -1.01, "RPBE": -0.96}, {"member": "Mo(111)", "rev-vdW-DF2": -0.31, "r²SCAN+rVV10": -0.32, "optB88-vdW": -0.25, "RPBE": -0.02}, {"member": "Mo(321)", "rev-vdW-DF2": -0.5, "r²SCAN+rVV10": -0.57, "optB88-vdW": -0.47, "RPBE": -0.37}, {"member": "Mo₃Si(110)", "rev-vdW-DF2": 0.31, "r²SCAN+rVV10": 0.39, "optB88-vdW": 0.34, "RPBE": 0.48}, {"member": "Mo₅Si₃(110)", "rev-vdW-DF2": -0.35, "r²SCAN+rVV10": -0.37, "optB88-vdW": -0.33, "RPBE": -0.19}, {"member": "NbSi₂(10-12)", "rev-vdW-DF2": -0.18, "r²SCAN+rVV10": -0.18, "optB88-vdW": -0.21, "RPBE": 0.01}, {"member": "Ni(111)", "rev-vdW-DF2": -0.59, "r²SCAN+rVV10": -0.48, "optB88-vdW": -0.53, "RPBE": -0.46}, {"member": "NiAl(100)", "rev-vdW-DF2": 0.26, "r²SCAN+rVV10": 0.39, "optB88-vdW": 0.12, "RPBE": 0.34}, {"member": "NiAl(110)", "rev-vdW-DF2": -0.26, "r²SCAN+rVV10": -0.35, "optB88-vdW": -0.26, "RPBE": -0.13}, {"member": "NiSi(010)", "rev-vdW-DF2": -0.27, "r²SCAN+rVV10": -0.37, "optB88-vdW": -0.3, "RPBE": -0.23}, {"member": "NiSi(111)", "rev-vdW-DF2": -0.3, "r²SCAN+rVV10": -0.36, "optB88-vdW": -0.32, "RPBE": -0.09}, {"member": "NiSi₂(111)", "rev-vdW-DF2": 0.95, "r²SCAN+rVV10": 1.14, "optB88-vdW": 0.88, "RPBE": 1.11}, {"member": "Ni₂Al₃(10-11)", "rev-vdW-DF2": -0.03, "r²SCAN+rVV10": -0.03, "optB88-vdW": -0.11, "RPBE": 0.14}, {"member": "Pt(111)", "rev-vdW-DF2": -0.3, "r²SCAN+rVV10": -0.43, "optB88-vdW": -0.22, "RPBE": -0.18}, {"member": "PtSi(011)", "note": "CH3N* moves an atom of the slab by 1.42 Å, so it doesn't simply lie on the face as that was cut.", "rev-vdW-DF2": 0.68, "r²SCAN+rVV10": 0.65, "optB88-vdW": 0.61, "RPBE": 0.68}, {"member": "Rh(111)", "rev-vdW-DF2": -0.52, "r²SCAN+rVV10": -0.56, "optB88-vdW": -0.45, "RPBE": -0.46}, {"member": "RhAl(110)", "rev-vdW-DF2": -0.23, "r²SCAN+rVV10": -0.26, "optB88-vdW": -0.23, "RPBE": -0.15}, {"member": "Ru(0001)", "rev-vdW-DF2": -0.87, "r²SCAN+rVV10": -0.92, "optB88-vdW": -0.81, "RPBE": -0.78}, {"member": "Ru(10-11)", "rev-vdW-DF2": -0.81, "r²SCAN+rVV10": -0.88, "optB88-vdW": -0.72, "RPBE": -0.74}, {"member": "Ru(10-15)", "rev-vdW-DF2": -0.25, "r²SCAN+rVV10": -0.27, "optB88-vdW": -0.17, "RPBE": -0.11}, {"member": "RuAl(100)", "rev-vdW-DF2": 0.61, "r²SCAN+rVV10": 0.77, "optB88-vdW": 0.54, "RPBE": 0.75}, {"member": "RuAl(110)", "rev-vdW-DF2": -0.77, "r²SCAN+rVV10": -0.89, "optB88-vdW": -0.75, "RPBE": -0.57}, {"member": "ScSi(010)", "rev-vdW-DF2": 0.43, "r²SCAN+rVV10": 0.5, "optB88-vdW": 0.4, "RPBE": 0.7}, {"member": "TaSi₂(10-12)", "rev-vdW-DF2": -0.22, "r²SCAN+rVV10": -0.17, "optB88-vdW": -0.27, "RPBE": 0.02}, {"member": "TiN(100)", "rev-vdW-DF2": 1.03, "r²SCAN+rVV10": 0.9, "optB88-vdW": 0.92, "RPBE": 0.81}, {"member": "TiSi(210)", "rev-vdW-DF2": -0.51, "r²SCAN+rVV10": -0.51, "optB88-vdW": -0.51, "RPBE": -0.27}, {"member": "Ti₅Si₃(0001)", "note": "CH3NH* has no spin in r²SCAN+rVV10, which would make the slab a stronger magnet. Its energy includes rev-vdW-DF2's change with spin less the clean slab's, of -0.04 eV. CH3NH* had the program's warning on its electronic state: unconfirmed state. CH3N* has no spin in r²SCAN+rVV10, which would make the slab a stronger magnet. Its energy includes rev-vdW-DF2's change with spin less the clean slab's, of -0.02 eV. CH3N* had the program's warning on its electronic state: unconfirmed state. H* has no spin in r²SCAN+rVV10, which would make the slab a stronger magnet. Its energy includes rev-vdW-DF2's change with spin less the clean slab's, of -0.03 eV. H* had the program's warning on its electronic state: changed order, unconfirmed state.", "rev-vdW-DF2": -1.9, "r²SCAN+rVV10": -2.0, "optB88-vdW": -1.88, "RPBE": -1.72}, {"member": "W(110)", "rev-vdW-DF2": -1.1, "r²SCAN+rVV10": -1.27, "optB88-vdW": -1.06, "RPBE": -1.04}, {"member": "ZrSi₂(021)", "rev-vdW-DF2": -0.11, "r²SCAN+rVV10": -0.05, "optB88-vdW": -0.15, "RPBE": 0.05}, {"member": "hexagonal MoSi₂(10-11)", "rev-vdW-DF2": 0.06, "r²SCAN+rVV10": 0.12, "optB88-vdW": 0.03, "RPBE": 0.15}, {"member": "tetragonal MoSi₂(110)", "rev-vdW-DF2": -0.4, "r²SCAN+rVV10": -0.45, "optB88-vdW": -0.41, "RPBE": -0.27}, {"member": "tetragonal MoSi₂(112)", "rev-vdW-DF2": -0.17, "r²SCAN+rVV10": -0.15, "optB88-vdW": -0.2, "RPBE": 0.15}, {"member": "tetragonal WSi₂(112)", "rev-vdW-DF2": -0.14, "r²SCAN+rVV10": -0.12, "optB88-vdW": -0.16, "RPBE": 0.19}, {"member": "β-Mo₂N(001)", "rev-vdW-DF2": -0.25, "r²SCAN+rVV10": -0.08, "optB88-vdW": -0.18, "RPBE": -0.09}, {"member": "γ-TiAl(110)", "rev-vdW-DF2": -0.6, "r²SCAN+rVV10": -0.63, "optB88-vdW": -0.58, "RPBE": -0.21}, {"member": "δ-Ni₂Si(100)", "rev-vdW-DF2": 0.5, "r²SCAN+rVV10": 0.53, "optB88-vdW": 0.52, "RPBE": 0.51}, {"member": "ε-TaN(10-11)", "rev-vdW-DF2": -0.74, "r²SCAN+rVV10": -0.75, "optB88-vdW": -0.74, "RPBE": -0.62}, {"member": "η₂-CuAl(001)", "rev-vdW-DF2": 0.68, "r²SCAN+rVV10": 0.87, "optB88-vdW": 0.56, "RPBE": 0.74}, {"member": "θ-CuAl₂(001)", "rev-vdW-DF2": -0.19, "r²SCAN+rVV10": -0.02, "optB88-vdW": -0.32, "RPBE": -0.17}, {"member": "θ-CuAl₂(101)", "rev-vdW-DF2": 0.04, "r²SCAN+rVV10": 0.1, "optB88-vdW": -0.02, "RPBE": 0.1}], "agreement": {"margin": 0.05, "all methods but RPBE": {"on_each_member's_sign": {"agree": 52, "disagree": 0, "too_close_to_tell": 8}, "on_each_pair's_order": {"agree": 1562, "disagree": 36, "too_close_to_tell": 172}}, "all methods": {"on_each_member's_sign": {"agree": 45, "disagree": 6, "too_close_to_tell": 9}, "on_each_pair's_order": {"agree": 1490, "disagree": 76, "too_close_to_tell": 204}}, "r²SCAN+rVV10 against rev-vdW-DF2": {"on_each_member's_sign": {"agree": 53, "disagree": 0, "too_close_to_tell": 7}, "on_each_pair's_order": {"agree": 1611, "disagree": 16, "too_close_to_tell": 143}, "mean_difference": 0.00483, "mean_absolute_difference_as_percent_of_the_mean_size": 15.3, "mean_absolute_difference_in_changes_between_members_as_percent_of_their_mean_size": 16.1}, "optB88-vdW against rev-vdW-DF2": {"on_each_member's_sign": {"agree": 56, "disagree": 0, "too_close_to_tell": 4}, "on_each_pair's_order": {"agree": 1605, "disagree": 6, "too_close_to_tell": 159}, "mean_difference": -0.00783, "mean_absolute_difference_as_percent_of_the_mean_size": 10.1, "mean_absolute_difference_in_changes_between_members_as_percent_of_their_mean_size": 10.6}, "RPBE against rev-vdW-DF2": {"on_each_member's_sign": {"agree": 48, "disagree": 5, "too_close_to_tell": 7}, "on_each_pair's_order": {"agree": 1559, "disagree": 40, "too_close_to_tell": 171}, "mean_difference": 0.138, "mean_absolute_difference_as_percent_of_the_mean_size": 33.3, "mean_absolute_difference_in_changes_between_members_as_percent_of_their_mean_size": 20.1}}}, {"quantity": "the barrier, as the rise from the reactants to the highest of them, the top and the products, in eV", "methods_and_checks": ["Plane-wave PAW DFT. rev-vdW-DF2 made the structures and vibrations, from starts that learned potentials proposed, and r²SCAN+rVV10, optB88-vdW and RPBE are single points on those structures. optB88-vdW is close kin to rev-vdW-DF2, so their agreement shows little, and RPBE has no dispersion, so it binds large fragments too weakly. A star marks what is adsorbed. Each fragment is alone in its cell on a clean face, where a film that grows is crowded and rough. Energies are electronic, with no zero-point energy unless they say so. Against 15 barriers of small molecules on Ru, Rh, Ir and NiAl, derived from measurements (three are those of functionals that match molecular beams, one of them RPBE), the mean absolute error was 0.41 eV (46% of the mean size) in rev-vdW-DF2, 0.50 (55%) in r²SCAN+rVV10, 0.35 (39%) in optB88-vdW and 0.16 (18%) in RPBE. On average rev-vdW-DF2 put the 7 from the gas 0.56 eV (77%) too low, the 5 splittings on the surface 0.29 eV (31%) too low and the 3 recombinations 0.28 eV (22%) too high. In rev-vdW-DF2, 29 differences between them of over 0.2 eV (0.87 on average) were 58% off, and 86% had the right sign. So rev-vdW-DF2 missed our pass mark (0.2 eV and 25%, with differences under 50% off and 85% right in sign). RPBE met it. Trends between faces are barely tested. No measured case had a halogen, a precursor or a large ligand, or was on Mo or a silicide."], "members": [{"member": "Al₃Sc(111)", "rev-vdW-DF2": 0.79, "r²SCAN+rVV10": 0.84, "optB88-vdW": 0.82, "RPBE": 0.93}, {"member": "Al₃Ta(110)", "rev-vdW-DF2": 1.41, "r²SCAN+rVV10": 1.51, "optB88-vdW": 1.44, "RPBE": 1.44}, {"member": "Al₃Ti(110)", "rev-vdW-DF2": 0.84, "r²SCAN+rVV10": 0.93, "optB88-vdW": 0.87, "RPBE": 1.08}, {"member": "C49-TiSi₂(021)", "rev-vdW-DF2": 1.1, "r²SCAN+rVV10": 1.24, "optB88-vdW": 1.12, "RPBE": 1.24}, {"member": "C54-TiSi₂(111)", "rev-vdW-DF2": 1.02, "r²SCAN+rVV10": 1.12, "optB88-vdW": 1.03, "RPBE": 1.1}, {"member": "C54-TiSi₂(131)", "rev-vdW-DF2": 1.02, "r²SCAN+rVV10": 1.07, "optB88-vdW": 1.08, "RPBE": 1.18}, {"member": "Co(0001)", "rev-vdW-DF2": 0.53, "r²SCAN+rVV10": 0.62, "optB88-vdW": 0.62, "RPBE": 0.63}, {"member": "CoAl(110)", "rev-vdW-DF2": 0.42, "r²SCAN+rVV10": 0.45, "optB88-vdW": 0.48, "RPBE": 0.54}, {"member": "CoSi(100)", "rev-vdW-DF2": 1.43, "r²SCAN+rVV10": 1.53, "optB88-vdW": 1.45, "RPBE": 1.54}, {"member": "CoSi₂(110)", "rev-vdW-DF2": 1.08, "r²SCAN+rVV10": 1.15, "optB88-vdW": 1.13, "RPBE": 1.11}, {"member": "CoSi₂(111)", "rev-vdW-DF2": 1.48, "r²SCAN+rVV10": 1.58, "optB88-vdW": 1.48, "RPBE": 1.5}, {"member": "CsCl-type RuSi(110)", "rev-vdW-DF2": 0.9, "r²SCAN+rVV10": 0.9, "optB88-vdW": 1.0, "RPBE": 1.13}, {"member": "Cu(111)", "rev-vdW-DF2": 1.3, "r²SCAN+rVV10": 1.29, "optB88-vdW": 1.37, "RPBE": 1.39}, {"member": "D0₂₃-ZrAl₃(110)", "rev-vdW-DF2": 1.34, "r²SCAN+rVV10": 1.49, "optB88-vdW": 1.36, "RPBE": 1.55}, {"member": "HfN(100)", "rev-vdW-DF2": 1.62, "r²SCAN+rVV10": 1.65, "optB88-vdW": 1.57, "RPBE": 1.4}, {"member": "HfSi(210)", "rev-vdW-DF2": 0.77, "r²SCAN+rVV10": 0.85, "optB88-vdW": 0.82, "RPBE": 0.97}, {"member": "Ir(111)", "rev-vdW-DF2": 0.9, "r²SCAN+rVV10": 0.92, "optB88-vdW": 0.96, "RPBE": 0.97}, {"member": "IrAl(110)", "rev-vdW-DF2": 0.86, "r²SCAN+rVV10": 0.88, "optB88-vdW": 0.9, "RPBE": 0.94}, {"member": "IrSi(011)", "rev-vdW-DF2": 1.44, "r²SCAN+rVV10": 1.48, "optB88-vdW": 1.58, "RPBE": 1.72}, {"member": "MnP-type RhSi(011)", "rev-vdW-DF2": 1.65, "r²SCAN+rVV10": 1.8, "optB88-vdW": 1.73, "RPBE": 1.89}, {"member": "Mo(110)", "rev-vdW-DF2": 0.37, "r²SCAN+rVV10": 0.37, "optB88-vdW": 0.44, "RPBE": 0.43}, {"member": "Mo(111)", "rev-vdW-DF2": 0.96, "r²SCAN+rVV10": 1.07, "optB88-vdW": 1.04, "RPBE": 1.07}, {"member": "Mo(321)", "rev-vdW-DF2": 0.93, "r²SCAN+rVV10": 0.98, "optB88-vdW": 1.01, "RPBE": 1.17}, {"member": "Mo₃Si(110)", "rev-vdW-DF2": 1.37, "r²SCAN+rVV10": 1.46, "optB88-vdW": 1.41, "RPBE": 1.46}, {"member": "Mo₅Si₃(110)", "rev-vdW-DF2": 1.23, "r²SCAN+rVV10": 1.28, "optB88-vdW": 1.32, "RPBE": 1.39}, {"member": "NbSi₂(10-12)", "rev-vdW-DF2": 1.19, "r²SCAN+rVV10": 1.38, "optB88-vdW": 1.22, "RPBE": 1.32}, {"member": "Ni(111)", "rev-vdW-DF2": 0.6, "r²SCAN+rVV10": 0.68, "optB88-vdW": 0.69, "RPBE": 0.7}, {"member": "NiAl(100)", "rev-vdW-DF2": 1.17, "r²SCAN+rVV10": 1.3, "optB88-vdW": 1.15, "RPBE": 1.23}, {"member": "NiAl(110)", "rev-vdW-DF2": 0.81, "r²SCAN+rVV10": 0.81, "optB88-vdW": 0.84, "RPBE": 0.9}, {"member": "NiSi(010)", "rev-vdW-DF2": 1.04, "r²SCAN+rVV10": 1.12, "optB88-vdW": 1.06, "RPBE": 1.09}, {"member": "NiSi(111)", "rev-vdW-DF2": 0.73, "r²SCAN+rVV10": 0.79, "optB88-vdW": 0.78, "RPBE": 0.95}, {"member": "NiSi₂(111)", "rev-vdW-DF2": 1.64, "r²SCAN+rVV10": 1.78, "optB88-vdW": 1.66, "RPBE": 1.81}, {"member": "Ni₂Al₃(10-11)", "rev-vdW-DF2": 1.51, "r²SCAN+rVV10": 1.6, "optB88-vdW": 1.49, "RPBE": 1.69}, {"member": "Pt(111)", "rev-vdW-DF2": 1.08, "r²SCAN+rVV10": 1.06, "optB88-vdW": 1.14, "RPBE": 1.18}, {"member": "PtSi(011)", "note": "CH3N* moves an atom of the slab by 1.42 Å, so it doesn't simply lie on the face as that was cut.", "rev-vdW-DF2": 1.79, "r²SCAN+rVV10": 1.9, "optB88-vdW": 1.82, "RPBE": 1.86}, {"member": "Rh(111)", "rev-vdW-DF2": 0.82, "r²SCAN+rVV10": 0.84, "optB88-vdW": 0.88, "RPBE": 0.89}, {"member": "RhAl(110)", "rev-vdW-DF2": 0.84, "r²SCAN+rVV10": 0.89, "optB88-vdW": 0.88, "RPBE": 0.91}, {"member": "Ru(0001)", "rev-vdW-DF2": 0.61, "r²SCAN+rVV10": 0.64, "optB88-vdW": 0.67, "RPBE": 0.66}, {"member": "Ru(10-11)", "rev-vdW-DF2": 0.71, "r²SCAN+rVV10": 0.74, "optB88-vdW": 0.79, "RPBE": 0.79}, {"member": "Ru(10-15)", "rev-vdW-DF2": 0.95, "r²SCAN+rVV10": 0.99, "optB88-vdW": 1.05, "RPBE": 1.13}, {"member": "RuAl(100)", "rev-vdW-DF2": 1.4, "r²SCAN+rVV10": 1.48, "optB88-vdW": 1.44, "RPBE": 1.46}, {"member": "RuAl(110)", "rev-vdW-DF2": 0.62, "r²SCAN+rVV10": 0.63, "optB88-vdW": 0.64, "RPBE": 0.8}, {"member": "ScSi(010)", "rev-vdW-DF2": 1.56, "r²SCAN+rVV10": 1.69, "optB88-vdW": 1.61, "RPBE": 1.77}, {"member": "TaSi₂(10-12)", "rev-vdW-DF2": 1.18, "r²SCAN+rVV10": 1.36, "optB88-vdW": 1.21, "RPBE": 1.23}, {"member": "TiN(100)", "rev-vdW-DF2": 1.47, "r²SCAN+rVV10": 1.55, "optB88-vdW": 1.53, "RPBE": 1.43}, {"member": "TiSi(210)", "rev-vdW-DF2": 0.76, "r²SCAN+rVV10": 0.86, "optB88-vdW": 0.81, "RPBE": 0.97}, {"member": "Ti₅Si₃(0001)", "note": "CH3NH* has no spin in r²SCAN+rVV10, which would make the slab a stronger magnet. Its energy includes rev-vdW-DF2's change with spin less the clean slab's, of -0.04 eV. CH3NH* had the program's warning on its electronic state: unconfirmed state. CH3N* has no spin in r²SCAN+rVV10, which would make the slab a stronger magnet. Its energy includes rev-vdW-DF2's change with spin less the clean slab's, of -0.02 eV. CH3N* had the program's warning on its electronic state: unconfirmed state. H* has no spin in r²SCAN+rVV10, which would make the slab a stronger magnet. Its energy includes rev-vdW-DF2's change with spin less the clean slab's, of -0.03 eV. H* had the program's warning on its electronic state: changed order, unconfirmed state. The top has no spin in r²SCAN+rVV10, which would make the slab a stronger magnet. Its energy includes rev-vdW-DF2's change with spin less the clean slab's, of -0.04 eV. The top had the program's warning on its electronic state: unconfirmed state.", "rev-vdW-DF2": 0.36, "r²SCAN+rVV10": 0.38, "optB88-vdW": 0.4, "RPBE": 0.45}, {"member": "W(110)", "rev-vdW-DF2": 0.41, "r²SCAN+rVV10": 0.36, "optB88-vdW": 0.49, "RPBE": 0.45}, {"member": "ZrSi₂(021)", "rev-vdW-DF2": 1.23, "r²SCAN+rVV10": 1.39, "optB88-vdW": 1.26, "RPBE": 1.38}, {"member": "hexagonal MoSi₂(10-11)", "rev-vdW-DF2": 1.21, "r²SCAN+rVV10": 1.37, "optB88-vdW": 1.24, "RPBE": 1.3}, {"member": "tetragonal MoSi₂(110)", "rev-vdW-DF2": 0.97, "r²SCAN+rVV10": 1.02, "optB88-vdW": 1.03, "RPBE": 1.12}, {"member": "tetragonal MoSi₂(112)", "rev-vdW-DF2": 1.58, "r²SCAN+rVV10": 1.65, "optB88-vdW": 1.64, "RPBE": 1.88}, {"member": "tetragonal WSi₂(112)", "note": "The top moves distant atoms of the slab by up to 0.5 Å, so its energy may include a change of the face itself.", "rev-vdW-DF2": 1.6, "r²SCAN+rVV10": 1.64, "optB88-vdW": 1.67, "RPBE": 1.91}, {"member": "β-Mo₂N(001)", "rev-vdW-DF2": 1.13, "r²SCAN+rVV10": 1.28, "optB88-vdW": 1.17, "RPBE": 1.25}, {"member": "γ-TiAl(110)", "rev-vdW-DF2": 0.8, "r²SCAN+rVV10": 0.87, "optB88-vdW": 0.84, "RPBE": 1.04}, {"member": "δ-Ni₂Si(100)", "rev-vdW-DF2": 1.44, "r²SCAN+rVV10": 1.52, "optB88-vdW": 1.48, "RPBE": 1.56}, {"member": "ε-TaN(10-11)", "rev-vdW-DF2": 0.81, "r²SCAN+rVV10": 0.85, "optB88-vdW": 0.87, "RPBE": 0.94}, {"member": "η₂-CuAl(001)", "rev-vdW-DF2": 1.48, "r²SCAN+rVV10": 1.61, "optB88-vdW": 1.48, "RPBE": 1.53}, {"member": "θ-CuAl₂(001)", "rev-vdW-DF2": 1.15, "r²SCAN+rVV10": 1.35, "optB88-vdW": 1.12, "RPBE": 1.22}, {"member": "θ-CuAl₂(101)", "rev-vdW-DF2": 1.33, "r²SCAN+rVV10": 1.58, "optB88-vdW": 1.34, "RPBE": 1.42}], "agreement": {"margin": 0.05, "all methods but RPBE": {"on_each_member's_sign": {"agree": 60, "disagree": 0}, "on_each_pair's_order": {"agree": 1524, "disagree": 20, "too_close_to_tell": 226}}, "all methods": {"on_each_member's_sign": {"agree": 60, "disagree": 0}, "on_each_pair's_order": {"agree": 1462, "disagree": 55, "too_close_to_tell": 253}}, "r²SCAN+rVV10 against rev-vdW-DF2": {"on_each_member's_sign": {"agree": 60, "disagree": 0}, "on_each_pair's_order": {"agree": 1565, "disagree": 11, "too_close_to_tell": 194}, "mean_difference": 0.078, "mean_absolute_difference_as_percent_of_the_mean_size": 7.5, "mean_absolute_difference_in_changes_between_members_as_percent_of_their_mean_size": 15.9}, "optB88-vdW against rev-vdW-DF2": {"on_each_member's_sign": {"agree": 60, "disagree": 0}, "on_each_pair's_order": {"agree": 1584, "disagree": 1, "too_close_to_tell": 185}, "mean_difference": 0.0447, "mean_absolute_difference_as_percent_of_the_mean_size": 4.5, "mean_absolute_difference_in_changes_between_members_as_percent_of_their_mean_size": 8.9}, "RPBE against rev-vdW-DF2": {"on_each_member's_sign": {"agree": 60, "disagree": 0}, "on_each_pair's_order": {"agree": 1518, "disagree": 26, "too_close_to_tell": 226}, "mean_difference": 0.121, "mean_absolute_difference_as_percent_of_the_mean_size": 12.0, "mean_absolute_difference_in_changes_between_members_as_percent_of_their_mean_size": 22.4}}}]}